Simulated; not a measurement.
{"formula": "CaLa2Si2", "space_group": "P4/mbm", "property": "relaxed structure and formation energy", "method": {"name": "r²SCAN", "program": "dft", "known_error": "On alloys and other crystals with few anions or none in our tests, it missed measured formation enthalpies by 0.05 eV per atom and volumes by 1.5% on average. Its competing phases and elements may have used one too. Put on one zero, their energies agreed within 0.13 meV per atom in nine of ten, but about one magnetic run in fifty ended in another state."}, "notes": ["A learned potential took the relaxation's first steps, and DFT finished it. No distortion of lower symmetry was looked for, except any that an order of spins or orbitals brings, so the crystal may be unstable against one.", "The hull is built from a list of measured and predicted phases of these elements, in the same method. Most of those were relaxed by a learned potential and then loosely by DFT, which in a few left the potential's cell as it was.", "The states at the Fermi level are averaged over about 0.1 eV.", "The formation energy is relative to fcc Ca, double hcp La and diamond Si.", "Our list of phases has no other structure of this formula, so none was compared."], "values": {"formation_energy_eV_per_atom": -0.751, "energy_above_hull_meV_per_atom": 0, "cohesive_energy_eV_per_atom": 4.61, "band_gap_eV": 0.0, "states_at_fermi_level_per_eV_per_atom": 0.34, "unenhanced_sommerfeld_coefficient_mJ_per_K2_per_mol_of_atoms": 0.8, "density_g_per_cm3": 4.48, "volume_Å3_per_atom": 27.7, "magnetic_order": "none", "dimensions_of_bonding": 3, "is_polar": false, "nearest_neighbours_Å": {"Si–Si": 2.42, "Ca–Si": 3.17, "La–Si": 3.24}, "neighbours": {"Ca": "4 Si at 3.17 Å and 8 La at 3.66 Å", "La": "6 Si (4 at 3.24 and 2 at 3.27 Å), 4 Ca at 3.66 Å and 1 La at 3.94 Å", "Si": "1 Si at 2.42 Å, 2 Ca at 3.17 Å and 6 La (4 at 3.24 and 2 at 3.27 Å)"}, "lowest_mixture_of_other_formulas": [{"formula": "Ca3La3Si4", "space_group": "Amm2", "share_of_atoms": 0.571, "formation_energy_eV_per_atom": -0.687, "structure_is_from": "Alexandria"}, {"formula": "La4Si3", "space_group": "I-43d", "share_of_atoms": 0.4, "formation_energy_eV_per_atom": -0.762, "structure_is_by_analogy": true}, {"formula": "Ca", "share_of_atoms": 0.029}], "energy_above_that_mixture_meV_per_atom": -53}, "structure": {"cell": {"a": 7.813, "c": 4.538}, "sites": [["Ca", "2a", 0, 0, 0], ["La", "4h", 0.1782, 0.6782, 0.5], ["Si", "4g", 0.3907, 0.8907, 0]], "relaxed_in": "r²SCAN", "before_relaxation": {"source": "a guess, made by putting other elements into another crystal's structure, and relaxing or resizing it with learned potentials", "space_group": "P4/mbm", "cell": {"a": 7.768, "c": 4.469}, "sites": [["Ca", "2a", 0, 0, 0], ["La", "4h", 0.1762, 0.6762, 0.5], ["Si", "4g", 0.3897, 0.8897, 0]]}}, "notes_on_the_results": {"notes": ["The relaxed crystal is itself among the listed phases, one built by analogy with a form of La₂MgSi₂.", "No lower state came from starting with parallel spins."]}, "run_times": {"relaxation_and_ground_state": ["The learned potential PET-MAD, first guess at the structure, which DFT may not use (10 atoms): 9 s on 4 vCPUs (AMD EPYC).", "r²SCAN single point, 5 runs (10 atoms): from 12 s (128 k-points, light settings) to 21 s (350 k-points) on 4 vCPUs (AMD EPYC), summing to 80 s.", "r²SCAN relaxation (10 atoms, 160 k-points, 5 steps): 9 s on 16 vCPUs (AMD EPYC).", "r²SCAN single point with band energies (10 atoms, 160 k-points, bands at 90 k-points): 12 s on 16 vCPUs (AMD EPYC).", "Together these used 12 vCPU-minutes."]}}